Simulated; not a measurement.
{"formula": "Ga2GeTe", "space_group": "I-42d", "property": "point defect", "of": {"defect": "Te on Ga's site"}, "method": {"name": "HSE06 supercell at one k-point, with the atoms held where r²SCAN+rVV10 left them after a search in PBEsol, and corrected for its size", "program": "VASP 6.6.1, with our DFT code for the band gap and the permittivities, our DFT code for the step to the valence-band top, and pydefect 0.10.1 for the correction", "known_error": "This sort of defect wasn't checked systematically, but donors' levels deeper than 0.1 eV were 0.3 eV from measured ones on average, and anion vacancies' 0.5 eV. Any check of this hybrid's levels against measurement, here or in the notes, used r²SCAN's step from the supercell's highest filled level to the valence-band top. None was repeated with the hybrid's own step, which is used here. That step is calculated in our DFT code, and is taken to be the same in VASP."}, "notes": ["Charges from +3 to −1 were calculated, in a supercell of 48 atoms whose images lie 11.1 Å apart. There, at one mean-value k-point, away from Γ, VASP relaxed 17 defect structures with PBEsol, and then, with r²SCAN+rVV10, the best at each charge that the defect held. A relaxation stops, often at its first step in the second functional, once it is predicted to gain under 4 meV more in the first or 8 meV in the second, and that gain is counted. One that runs out of steps may have up to 50 meV left. The size correction (after Kumagai and Oba) uses a static permittivity of 15.7 to 16.3 by axis.", "Only the nearest neighbours are listed, so longer bonds may be left out.", "The remaining notes are on the crystal's structure and ground state.", "Without spin–orbit coupling, a narrow gap in r²SCAN+rVV10 of a compound of Sb, Te, Hg or Tl can be too wide as well as too narrow.", "With spin–orbit coupling a gap in r²SCAN+rVV10 is usually too narrow, so it needn't be nearer the real one than the gap without."], "values": {"host_band_gap_eV": 1.13, "stable_charges": [1, 0, -1], "transition_levels": [{"charges": "+1/0", "above_valence_band_eV": 0.24, "below_conduction_band_eV": 0.89}, {"charges": "0/-1", "above_valence_band_eV": 0.55, "below_conduction_band_eV": 0.58}]}, "structure": {"cell": {"a": 5.934, "c": 11.879}, "sites": [["Ga", "8d", 0.2056, 0.25, 0.125], ["Ge", "4a", 0, 0, 0], ["Te", "4b", 0, 0, 0.5]], "relaxed_in": "r²SCAN+rVV10", "starting_structure": "a calculated one from the Alexandria database"}, "ground_state": {"method": "r²SCAN+rVV10", "program": "our DFT code", "energy_above_hull_meV_per_atom": 0, "magnetic_order": "none"}, "notes_on_the_results": {"notes": ["VASP then ran HSE06 on five of the defect's structures and on the perfect cell, with the atoms held. Those are the states that were stable in r²SCAN or might become so, and the hybrid hasn't tested any other charge. The valence-band top is the perfect cell's highest level, moved by HSE06's own step from its k-point to the true top, and the gap of 1.1 eV is HSE06's by our DFT code. These values leave out spin–orbit coupling, which narrows the ground state's gap by 0.17 eV. The step from the perfect cell's highest filled level to the valence-band top is 0.43 eV, by two HSE06 runs in our DFT code on r²SCAN+rVV10's structures: the perfect supercell at its one k-point, and the crystal's own cell on a k-mesh. Having only one k-point shifts that level, usually downwards through the exact exchange, and counting the step from it cancels that error.", "As the Fermi level rises through the gap, the defect's charge goes from +1 to 0, then −1. (+1/0) lies 0.24 eV above the valence-band top and 0.89 eV below the conduction-band bottom. (0/−1) lies 0.55 eV above the valence-band top and 0.58 eV below the conduction-band bottom.", "Counting from the valence-band top, the study from r²SCAN+rVV10's energies, in the same gap, has (+1/0) at 0.17 eV; (0/−1) at 0.55 eV.", "At a charge of +1, it has 2 Ge at 2.71 Å and 2 Te at 2.99 to 3.06 Å, where Ga had 2 Ge at 2.43 Å and 2 Te at 2.73 Å, and lies 0.4 Å off the site. At a charge of 0, with one unpaired electron and 67% of the atoms' spin on two Te, it has 2 Ge at 2.61 Å and 1 Te at 3.10 Å, where Ga had 2 Ge at 2.43 Å and 2 Te at 2.73 Å (of which 1 Te is now 3.63 Å away), and lies 1.0 Å off the site. At a charge of −1, it has 2 Ge at 2.60 Å, where Ga had 2 Ge at 2.43 Å and 2 Te at 2.73 Å (of which 2 Te are now 3.38 to 3.58 Å away), and lies 0.9 Å off the site, and one Te atom has moved 1.0 Å away from the defect's site."]}, "run_times": {"this_property": ["Our DFT code, r²SCAN single point, 2 runs (8 atoms): 12 s (75 k-points) and 16 s (200 k-points) on 4 vCPUs (Intel Xeon).", "Our DFT code, r²SCAN single point with band energies, 3 runs (8 atoms): from 6 s (5×5×5 k-mesh, bands at 4 k-points) to 23 s (147 k-points, bands at 3 k-points) on 4 vCPUs, summing to 51 s.", "Our DFT code, HSE06 single point with band energies (8 atoms, 75 k-points, bands at 3 k-points): 58 s on 16 vCPUs (AMD EPYC).", "Our DFT code, r²SCAN DFPT Γ-point phonons, permittivity and Born charges with their ground state (8 atoms, 200 k-points, further k-points of its own for the field's response): 3.3 min on 4 vCPUs (AMD EPYC 9R45).", "pydefect, finite-size charge corrections, 24 runs: 2 to 4 s each on 4 vCPUs (AMD EPYC), summing to 57 s.", "Our DFT code, HSE06 single point of the perfect supercell for the step to the valence-band top (48 atoms, 1 k-point): 27 s on 16 vCPUs (Intel Xeon).", "Our DFT code, HSE06 single point with band edges for the step to the valence-band top (8 atoms, 125 k-points): 24 s on 16 vCPUs (Intel Xeon).", "Its runs, timed or not, include those on the perfect crystal, and the semilocal search for the defect's structures."]}}